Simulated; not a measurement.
{"material": "amorphous Si₀.₈B₀.₂O₁.₉ on InGaAs₂", "family": "amorphous insulators on silicon, germanium and other cubic channels", "design": {"channel": "InGaAs2", "host": "Si", "guest": "B", "share": 0.2, "nitrogen": 0}, "what": "one cell of amorphous Si₀.₈B₀.₂O₁.₉", "formula": "B8O76Si32", "method": "Quenched from the melt with the learned potential PET-MAD, which also gave the vibrations, and relaxed with its cell in r²SCAN (our DFT code). The gap with vibrations is from one snapshot, so its difference from the gap at rest is noisy. A gap is at Γ. It passes over one filled level for every 20 anions, and up to as many empty ones that are spread over fewer than ten atoms. The optical permittivity is from r²SCAN in VASP.", "check_against_measurements": {"summary": "This method failed its check, against internal photoemission from one group on 12 channels and photoemission from seven groups on silicon. Between channels, a change in the insulator's conduction edge over the channel's valence edge was 0.68 eV off (root mean square), where 0.5 was allowed and predicting no change gives 0.70. A change of insulator was 0.69 eV off for electrons, against 0.64, and 0.87 for holes, against 0.92. Without silica, both were about twice as far off as predicting no change. Against internal photoemission, the conduction edges of insulators other than silica lay 0.5 eV too low on silicon, on average, and 0.5 eV too high on germanium. Barriers for holes were 0.7 eV too high on average, and Al₂O₃'s and HfO₂'s on silicon 0.9 to 2.3 eV too high. Nine of the alloy channels weren't compared, SiGe among them. The channel's gap, which the barrier for electrons subtracts, is unchecked, as are the density, the permittivity and the bonds.", "properties": {}}, "caveats": ["By our own rule, a cell is partly crystallised if its cations' strongest Bragg peak is over half a perfect crystal's. Glassy ones have 0.15 to 0.4 of it, and some lie between.", "The hybrid's gaps of these glasses can miss those of real films by about 2 eV either way. Silica's is 9.9 eV against a measured 8.9 (Afanas'ev and Stesmans, 2000)."], "quench_ps": 13.8, "partly_crystallised": false, "density_g_cm3": 2.188, "optical_permittivity_zz": 2.143, "gap_ev": {"r2scan": 6.309, "hse06": 7.433, "dielectric_dependent_pbe0": 10.487, "dielectric_dependent_pbe0_with_vibrations": 9.991}, "cations": {"B": {"anions_around": 2.875, "median_bond_angstrom": 1.366}, "Si": {"anions_around": 4.0, "median_bond_angstrom": 1.623}}, "largest_force_left_ev_angstrom": 0.03, "structure_from_learned_potential": {"lattice_angstrom": [[11.845, 0.0, 0.0], [0.0, 11.845, 0.0], [0.0, 0.0, 11.845]], "sites_fractional": [["O", 0.2098, 0.4023, 0.1211], ["O", 0.3229, 0.1324, 0.5821], ["O", 0.9029, 0.581, 0.5034], ["O", 0.7607, 0.2402, 0.7327], ["Si", 0.2779, 0.7964, 0.7299], ["Si", 0.0871, 0.9239, 0.6918], ["B", 0.4419, 0.4456, 0.4718], ["Si", 0.893, 0.4431, 0.5158], ["O", 0.3713, 0.192, 0.3751], ["O", 0.6426, 0.3411, 0.4612], ["O", 0.9455, 0.0054, 0.9293], ["Si", 0.4813, 0.0047, 0.0423], ["O", 0.7395, 0.0835, 0.5708], ["O", 0.0163, 0.4901, 0.9885], ["B", 0.2702, 0.1193, 0.91], ["Si", 0.0441, 0.8112, 0.1439], ["B", 0.8607, 0.6605, 0.5682], ["O", 0.2115, 0.1562, 0.1955], ["O", 0.1475, 0.6878, 0.4303], ["Si", 0.1473, 0.4076, 0.2421], ["O", 0.1339, 0.1492, 0.4611], ["Si", 0.0584, 0.0333, 0.001], ["O", 0.5894, 0.9343, 0.0824], ["Si", 0.8461, 0.3451, 0.743], ["O", 0.2074, 0.587, 0.0466], ["O", 0.2373, 0.3629, 0.3345], ["Si", 0.3623, 0.312, 0.3122], ["O", 0.6919, 0.3654, 0.2383], ["O", 0.727, 0.5838, 0.2363], ["O", 0.1216, 0.4828, 0.6936], ["O", 0.4259, 0.9892, 0.4585], ["O", 0.088, 0.9255, 0.0817], ["O", 0.485, 0.9349, 0.8036], ["Si", 0.0747, 0.3627, 0.6525], ["O", 0.4466, 0.4083, 0.3602], ["O", 0.6141, 0.508, 0.0602], ["O", 0.3453, 0.1032, 0.8207], ["O", 0.5243, 0.097, 0.9497], ["O", 0.9386, 0.1141, 0.4861], ["Si", 0.8719, 0.9498, 0.8275], ["Si", 0.8745, 0.8518, 0.3402], ["Si", 0.7101, 0.1164, 0.7024], ["O", 0.6227, 0.79, 0.2342], ["Si", 0.5703, 0.6046, 0.9703], ["O", 0.3034, 0.1926, 0.9936], ["O", 0.331, 0.8691, 0.6269], ["O", 0.7428, 0.7718, 0.0506], ["O", 0.8221, 0.4512, 0.0811], ["Si", 0.8811, 0.4885, 0.9641], ["O", 0.0912, 0.8274, 0.5958], ["Si", 0.3283, 0.1756, 0.1265], ["Si", 0.7332, 0.318, 0.3613], ["Si", 0.7098, 0.4752, 0.155], ["O", 0.1178, 0.5377, 0.2719], ["O", 0.3576, 0.4616, 0.0068], ["O", 0.0186, 0.1097, 0.3032], ["O", 0.3646, 0.7805, 0.8348], ["O", 0.1664, 0.0661, 0.9191], ["Si", 0.4145, 0.1225, 0.4829], ["B", 0.2581, 0.4834, 0.0582], ["O", 0.2958, 0.5014, 0.8226], ["Si", 0.0863, 0.6097, 0.9855], ["O", 0.9785, 0.3104, 0.735], ["Si", 0.187, 0.6532, 0.3034], ["O", 0.0258, 0.7152, 0.0475], ["O", 0.3961, 0.9133, 0.982], ["O", 0.1144, 0.6349, 0.8545], ["O", 0.4098, 0.5526, 0.4941], ["Si", 0.3464, 0.8832, 0.4921], ["O", 0.132, 0.0469, 0.6561], ["O", 0.4707, 0.3686, 0.5531], ["O", 0.5633, 0.6387, 0.3704], ["Si", 0.1114, 0.8156, 0.4634], ["Si", 0.8081, 0.0846, 0.4503], ["O", 0.3915, 0.2837, 0.1821], ["O", 0.8234, 0.8273, 0.8586], ["B", 0.0306, 0.1246, 0.4174], ["O", 0.7614, 0.1838, 0.3654], ["O", 0.3255, 0.6359, 0.3029], ["O", 0.5735, 0.122, 0.7314], ["O", 0.8404, 0.3937, 0.4013], ["Si", 0.6756, 0.6885, 0.3072], ["B", 0.417, 0.874, 0.8752], ["Si", 0.4278, 0.6503, 0.3982], ["B", 0.3775, 0.5072, 0.9028], ["Si", 0.1954, 0.5718, 0.7638], ["Si", 0.4827, 0.0718, 0.8209], ["O", 0.4791, 0.5541, 0.883], ["O", 0.1428, 0.7584, 0.2255], ["O", 0.4125, 0.7741, 0.4484], ["O", 0.5293, 0.7137, 0.0454], ["Si", 0.6194, 0.8033, 0.1003], ["O", 0.9908, 0.8494, 0.4118], ["O", 0.0487, 0.3134, 0.2302], ["Si", 0.7754, 0.722, 0.9264], ["O", 0.7852, 0.7484, 0.3679], ["O", 0.1725, 0.2704, 0.6452], ["O", 0.8223, 0.7327, 0.6304], ["O", 0.2212, 0.8955, 0.4338], ["O", 0.8637, 0.6194, 0.9297], ["B", 0.5509, 0.2943, 0.5111], ["O", 0.0167, 0.3874, 0.5301], ["O", 0.7669, 0.0276, 0.789], ["O", 0.6622, 0.6577, 0.8832], ["O", 0.8337, 0.4093, 0.863], ["Si", 0.0767, 0.1806, 0.2015], ["O", 0.1729, 0.8687, 0.7833], ["O", 0.5348, 0.1806, 0.5136], ["Si", 0.1883, 0.1482, 0.5873], ["O", 0.9577, 0.9379, 0.7242], ["O", 0.8086, 0.9675, 0.3773], ["O", 0.0256, 0.14, 0.0819], ["O", 0.8219, 0.4241, 0.632], ["O", 0.9258, 0.8387, 0.2115], ["O", 0.246, 0.6711, 0.6857], ["O", 0.411, 0.0663, 0.141]]}, "structure_after_r2scan": {"lattice_angstrom": [[11.578, -0.204, 0.295], [-0.204, 11.738, -0.161], [0.295, -0.161, 12.307]], "sites_fractional": [["O", 0.2174, 0.387, 0.124], ["O", 0.3167, 0.1227, 0.5741], ["O", 0.9009, 0.5974, 0.517], ["O", 0.7634, 0.2411, 0.7246], ["Si", 0.2889, 0.8008, 0.7131], ["Si", 0.0837, 0.9174, 0.6841], ["B", 0.4352, 0.4549, 0.4546], ["Si", 0.9011, 0.4589, 0.5294], ["O", 0.3802, 0.1936, 0.3775], ["O", 0.6435, 0.3627, 0.4635], ["O", 0.9311, 0.9952, 0.9349], ["Si", 0.4836, 0.9904, 0.0396], ["O", 0.7335, 0.0787, 0.5724], ["O", 0.0112, 0.4916, 0.9639], ["B", 0.2668, 0.1133, 0.9163], ["Si", 0.0436, 0.8049, 0.1412], ["B", 0.8434, 0.6762, 0.5721], ["O", 0.2045, 0.1456, 0.1954], ["O", 0.1455, 0.6957, 0.4136], ["Si", 0.1505, 0.3998, 0.2425], ["O", 0.1372, 0.1376, 0.4503], ["Si", 0.046, 0.0257, 0.0027], ["O", 0.5917, 0.9354, 0.0925], ["Si", 0.8444, 0.3517, 0.742], ["O", 0.1967, 0.5691, 0.0542], ["O", 0.2382, 0.354, 0.3282], ["Si", 0.3673, 0.3057, 0.3077], ["O", 0.7164, 0.374, 0.2534], ["O", 0.7513, 0.5959, 0.2351], ["O", 0.1534, 0.4718, 0.7125], ["O", 0.4461, 0.9973, 0.4537], ["O", 0.0824, 0.9194, 0.0754], ["O", 0.4923, 0.932, 0.7998], ["Si", 0.084, 0.3702, 0.6544], ["O", 0.4505, 0.4106, 0.3487], ["O", 0.6051, 0.5016, 0.1001], ["O", 0.3463, 0.0967, 0.8293], ["O", 0.5276, 0.0851, 0.9509], ["O", 0.9362, 0.1253, 0.4868], ["Si", 0.8604, 0.9428, 0.8311], ["Si", 0.8811, 0.8586, 0.3455], ["Si", 0.7119, 0.1142, 0.7011], ["O", 0.6567, 0.8101, 0.2465], ["Si", 0.5546, 0.5969, 0.0217], ["O", 0.3024, 0.182, 0.0006], ["O", 0.3542, 0.8674, 0.6136], ["O", 0.7479, 0.7744, 0.0551], ["O", 0.8182, 0.4577, 0.0722], ["Si", 0.8725, 0.4933, 0.9541], ["O", 0.0835, 0.8212, 0.5873], ["Si", 0.3258, 0.1624, 0.1264], ["Si", 0.7446, 0.329, 0.3739], ["Si", 0.7199, 0.4791, 0.1677], ["O", 0.1203, 0.5308, 0.2711], ["O", 0.2815, 0.4229, 0.9441], ["O", 0.0104, 0.1037, 0.3054], ["O", 0.363, 0.7782, 0.8186], ["O", 0.1571, 0.0629, 0.921], ["Si", 0.4199, 0.1289, 0.4821], ["B", 0.2326, 0.4584, 0.0414], ["O", 0.349, 0.54, 0.8007], ["Si", 0.0926, 0.6067, 0.9803], ["O", 0.9795, 0.3216, 0.734], ["Si", 0.1872, 0.6544, 0.2911], ["O", 0.0246, 0.7071, 0.0464], ["O", 0.4119, 0.8879, 0.9759], ["O", 0.1468, 0.6379, 0.8611], ["O", 0.3993, 0.5623, 0.4715], ["Si", 0.3617, 0.8888, 0.4844], ["O", 0.1112, 0.0453, 0.6437], ["O", 0.4569, 0.3855, 0.5381], ["O", 0.5665, 0.6397, 0.3493], ["Si", 0.1151, 0.822, 0.4593], ["Si", 0.8042, 0.09, 0.4544], ["O", 0.398, 0.2676, 0.1826], ["O", 0.786, 0.827, 0.8583], ["B", 0.029, 0.1222, 0.414], ["O", 0.7595, 0.1918, 0.3795], ["O", 0.3283, 0.6402, 0.2863], ["O", 0.5742, 0.1243, 0.7372], ["O", 0.8567, 0.3993, 0.419], ["Si", 0.6908, 0.6965, 0.3079], ["B", 0.4241, 0.8637, 0.8665], ["Si", 0.4281, 0.6557, 0.3773], ["B", 0.3613, 0.5016, 0.9017], ["Si", 0.2239, 0.5782, 0.7618], ["Si", 0.4851, 0.0679, 0.8265], ["O", 0.443, 0.5411, 0.9695], ["O", 0.1444, 0.7543, 0.2136], ["O", 0.4209, 0.7826, 0.4244], ["O", 0.5304, 0.7112, 0.0968], ["Si", 0.6296, 0.8099, 0.1207], ["O", 0.001, 0.8688, 0.4083], ["O", 0.0443, 0.3066, 0.2323], ["Si", 0.7588, 0.7188, 0.9329], ["O", 0.7944, 0.75, 0.3816], ["O", 0.167, 0.2676, 0.6261], ["O", 0.7914, 0.7482, 0.6257], ["O", 0.2317, 0.9034, 0.441], ["O", 0.8554, 0.624, 0.9191], ["B", 0.5461, 0.3139, 0.5102], ["O", 0.0304, 0.418, 0.5451], ["O", 0.7728, 0.0307, 0.7823], ["O", 0.6389, 0.643, 0.9204], ["O", 0.8195, 0.4102, 0.8607], ["Si", 0.0678, 0.1717, 0.2028], ["O", 0.1832, 0.8778, 0.7607], ["O", 0.5336, 0.1991, 0.5226], ["Si", 0.1801, 0.1419, 0.5745], ["O", 0.9581, 0.9121, 0.7406], ["O", 0.8094, 0.9725, 0.3805], ["O", 0.014, 0.1295, 0.0892], ["O", 0.8233, 0.4343, 0.6405], ["O", 0.9284, 0.8345, 0.2186], ["O", 0.2478, 0.6745, 0.6719], ["O", 0.3995, 0.0477, 0.1321]]}, "run_times": ["r²SCAN and HSE06 on the channel's crystal in our DFT code (8 atoms): 279 s on 16 vCPUs (AMD EPYC).", "melt, quench and vibrations of the glass with PET-MAD, 6 runs (116 atoms): 1,017 to 2,958 s each on 4 vCPUs (AMD EPYC, Intel Xeon).", "r²SCAN relaxation of the glass in our DFT code, 6 runs (116 atoms): 87 to 425 s each on 16 vCPUs (AMD EPYC, Intel Xeon).", "levels of the glass in our DFT code, once with HSE06 and twice with dielectric-dependent PBE0, 6 runs (116 atoms): 215 to 599 s each on 16 vCPUs (AMD EPYC, Intel Xeon).", "melt and quench of the insulator on the channel with PET-MAD, 10 runs (274 atoms): 664 to 2,406 s each on 16 vCPUs (AMD EPYC, Intel Xeon).", "r²SCAN relaxation of the stack in our DFT code, 10 runs (274 atoms): 222 to 612 s each on 16 vCPUs (AMD EPYC, Intel Xeon)."]}